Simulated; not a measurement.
{"formula": "ZrTi3Ru4", "space_group": "Pmmm", "property": "plasma frequency and Fermi velocity", "method": {"name": "r²SCAN", "program": "The DFT code and BoltzTraP2 26.3.1", "known_error": "In our tests on 28 metals, its plasma frequencies missed the measured ones by 13% in the median and were mostly too high, most of all in the magnets Fe and FeSn, at 1.7 and 2.6 times the measured."}, "notes": ["BoltzTraP2 interpolated the bands from 288 irreducible k-points. The sums over the Fermi surface are at 300 K, without spin–orbit coupling. The plasma frequency is Drude's, unscreened. All electrons are taken to have one mean free path λ, which isn't calculated. Correlations that make electrons heavier are left out."], "values": {"plasma_frequency_eV": 4.69, "rms_fermi_velocity_1e5_m_per_s": 7.21, "resistivity_times_mean_free_path_1e-16_ohm_m2": 16.4, "lowest_plasma_frequency_eV": 4.51, "highest_plasma_frequency_eV": 4.81, "resistivity_times_mean_free_path_along_best_axis_1e-16_ohm_m2": 15.6, "resistivity_times_mean_free_path_along_worst_axis_1e-16_ohm_m2": 17.8}, "structure": {"cell": {"a": 3.12, "b": 4.413, "c": 8.811}, "sites": [["Zr", "1a", 0, 0, 0], ["Ti", "1c", 0, 0, 0.5], ["Ti", "2r", 0, 0.5, 0.2569], ["Ru", "1f", 0.5, 0.5, 0], ["Ru", "1h", 0.5, 0.5, 0.5], ["Ru", "2s", 0.5, 0, 0.2596]], "relaxed_in": "r²SCAN", "starting_structure": "a calculated one from the Alexandria database"}, "ground_state": {"method": "r²SCAN", "program": "dft", "energy_above_hull_meV_per_atom": 36, "magnetic_order": "none"}, "notes_on_the_results": {"notes": ["The plasma frequency is 4.81 eV along a, 4.73 along b and 4.51 along c, with a root mean square of 4.69. On their own k-mesh, these sums have 0.25 states per eV and atom at the Fermi level.", "The resistivity times λ is 15.6 × 10⁻¹⁶ Ω m² along a, 16.1 along b and 17.8 along c, with a harmonic mean of 16.4."]}, "run_times": {"this_property": ["r²SCAN single point with band energies (8 atoms, 378 k-points, bands at 115 k-points): 18 s on 4 vCPUs (AMD EPYC).", "r²SCAN single point with band energies, 2 runs (8 atoms, 378 k-points): 8 s (bands at 288 k-points) and 11 s (bands at 320 k-points) on 16 vCPUs (AMD EPYC).", "BoltzTraP2, band interpolation and Boltzmann transport, 2 runs (8 atoms): 7 s (9 bands, 288 irreducible k-points) and 9 s (8 bands, 115 irreducible k-points) on 4 vCPUs (AMD EPYC).", "Together these used 7.3 vCPU-minutes."]}}